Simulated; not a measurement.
{"formula": "C10H14CuN2O7S2", "space_group": "P-1", "property": "relaxed structure and formation energy", "method": {"name": "r²SCAN+rVV10", "program": "dft", "known_error": "On molecular and organic crystals with hydrogen in our tests, none with a Hubbard U, it put 14 formation energies 0.1 eV per atom below their measured enthalpies, and made volumes 5% too small, on average. Its competing phases and elements may have used any of our builds. Put on one zero, their energies agreed within 0.13 meV per atom in nine of ten, but about one magnetic run in fifty ended in another state."}, "notes": ["The hull is built from a list of measured and predicted phases of these elements, in the same method. Most of those were relaxed by a learned potential and then loosely by DFT, which in a few left the potential's cell as it was.", "In our tests the cohesive energies of 22 transition metals missed by 0.4 eV per atom on average, and a compound carries its elements' errors in proportion.", "The formation energy leaves out zero-point energy, which matters with so much hydrogen.", "The cohesive energy is relative to free atoms, and not to free molecules.", "An organic compound can lie far above the hull and still keep, since its bonds change only over high barriers.", "The groups are judged by their atoms' distances, and leave out bonds to metals.", "A label such as N1 counts that element's sites, in the structure's order.", "The formation energy is relative to N₂ molecules, H₂ molecules, fcc Cu, graphite, O₂ molecules and orthorhombic S₈.", "Our list of phases has no other structure of this formula, so none was compared.", "r²SCAN binds monovalent Cu in oxides too weakly against divalent Cu and the metal, by about 0.1 eV for each Cu atom in our test against measurement. So it makes Cu₂O unstable against CuO and Cu, though the real one is stable.", "Without a U, the gap in r²SCAN+rVV10 of a compound with moments on an open d shell can be several times too narrow.", "r²SCAN+rVV10 can choose the wrong magnetic order, or give one to a crystal that really has none."], "caution": "Some of these results are doubtful; see the notes after them.", "values": {"formation_energy_eV_per_atom": -0.466, "energy_above_hull_meV_per_atom": 200, "cohesive_energy_eV_per_atom": 4.62, "band_gap_eV": 1.81, "gap_is_direct": false, "least_direct_gap_eV": 1.84, "density_g_per_cm3": 1.95, "volume_Å3_per_atom": 9.48, "magnetic_order": "antiferromagnetic", "kind_of_order_is_decided_in_this_method": true, "net_moment_μB_per_formula_unit": 0.0, "covalent_groups_of_non_metals_per_formula_unit": {"C10H8N2S": 1, "H2O": 3, "SO4": 1}, "dimensions_of_bonding": 0, "is_polar": false, "nearest_neighbours_Å": {"H–O": 0.97, "H–C": 1.08, "N–C": 1.34, "O–S": 1.46, "C–S": 1.77, "Cu–O": 1.96}, "neighbours": {"N1 and N2": "2 C at 1.34 Å (119° apart) and 1 Cu at 1.98 to 1.99 Å", "H1, H6 and H14": "1 O at 0.97 to 0.98 Å, facing 1 O at 1.76 to 1.95 Å (O–H···O 159 to 174°)", "H2, H4, H5, H8, H9, H10, H11 and H13": "1 C at 1.08 Å", "H3": "1 O at 0.97 Å, facing 1 O at 2.06 Å (O–H···O 150°)", "H7 and H12": "1 O at 0.98 to 0.99 Å, facing 1 O at 1.71 to 1.75 Å (O–H···O 165 to 177°)", "Cu": "3 O (2 at 1.96 and 1 at 2.37 Å) and 2 N at 1.98 and 1.99 Å [distorted CuO₃N₂ square pyramid]", "C1 and C5": "1 N at 1.34 Å, 1 C at 1.39 Å (N–C–C 122°) and 1 S at 1.77 Å", "C2 and C10": "1 H at 1.08 Å, 1 N at 1.34 Å and 1 C at 1.38 Å (N–C–C 122°)", "C3, C4, C6, C7, C8 and C9": "1 H at 1.08 Å and 2 C at 1.38 to 1.39 Å (C–C–C 118 to 119°)", "O1": "2 H at 0.98 Å (106° apart) and 1 Cu at 2.37 Å", "O2 and O5": "2 H at 0.97 to 0.99 Å (103 to 106° apart)", "O3 and O7": "1 S at 1.46 to 1.48 Å", "O4 and O6": "1 S at 1.50 Å and 1 Cu at 1.96 Å (S–O–Cu 129 to 132°)", "S1": "2 C at 1.77 Å (100° apart)", "S2": "4 O (1 at 1.46, 1 at 1.48 and 2 at 1.50 Å)"}, "lowest_mixture_of_other_formulas": [{"formula": "(NH4)4(CO3)(HCO3)2·H2O", "space_group": "Fmm2", "share_of_atoms": 0.514, "formation_energy_eV_per_atom": -0.915, "structure_is_from": "the Materials Project"}, {"formula": "C", "share_of_atoms": 0.236}, {"formula": "H2O", "space_group": "R-3", "share_of_atoms": 0.167, "formation_energy_eV_per_atom": -1.067, "structure_is_from": "the Materials Project"}, {"formula": "CuS2", "space_group": "Pnnm", "share_of_atoms": 0.083, "formation_energy_eV_per_atom": -0.214, "structure_is_from": "the Materials Project"}], "energy_above_that_mixture_meV_per_atom": 200}, "structure": {"cell": {"a": 7.084, "b": 9.287, "c": 11.544, "alpha": 66.58, "beta": 78.84, "gamma": 82.83}, "sites": [["N", "2i", 0.0546, 0.2083, 0.1408], ["N", "2i", 0.269, 0.0603, 0.3456], ["H", "2i", 0.0365, 0.7983, 0.2238], ["H", "2i", 0.0609, 0.9227, 0.9339], ["H", "2i", 0.1531, 0.6266, 0.4308], ["H", "2i", 0.133, 0.4558, 0.8283], ["H", "2i", 0.1824, 0.3011, 0.5059], ["H", "2i", 0.2601, 0.7663, 0.2047], ["H", "2i", 0.332, 0.5128, 0.4399], ["H", "2i", 0.2288, 0.0474, 0.6868], ["H", "2i", 0.3019, 0.7993, 0.642], ["H", "2i", 0.3214, 0.8201, 0.4195], ["H", "2i", 0.3525, 0.7458, 0.9807], ["H", "2i", 0.3621, 0.5465, 0.6014], ["H", "2i", 0.3881, 0.5028, 0.9278], ["H", "2i", 0.5461, 0.5511, 0.2755], ["Cu", "2i", 0.2806, 0.0576, 0.1733], ["C", "2i", 0.0339, 0.3356, 0.171], ["C", "2i", 0.0837, 0.8184, 0.9118], ["C", "2i", 0.1229, 0.5574, 0.8537], ["C", "2i", 0.2135, 0.1919, 0.4911], ["C", "2i", 0.2322, 0.1923, 0.369], ["C", "2i", 0.2374, 0.0495, 0.5916], ["C", "2i", 0.2457, 0.7183, 0.938], ["C", "2i", 0.2642, 0.585, 0.9093], ["C", "2i", 0.277, 0.9128, 0.5676], ["C", "2i", 0.2904, 0.9228, 0.4435], ["O", "2i", 0.1539, 0.8062, 0.2533], ["O", "2i", 0.2216, 0.5447, 0.4931], ["O", "2i", 0.1866, 0.2232, 0.8111], ["O", "2i", 0.2906, 0.0408, 1.0085], ["O", "2i", 0.4688, 0.5427, 0.646], ["O", "2i", 0.4663, 0.0515, 0.8048], ["O", "2i", 0.4762, 0.2696, 0.8706], ["S", "2i", 0.2158, 0.3746, 0.2386], ["S", "2i", 0.3545, 0.1498, 0.8738]], "relaxed_in": "r²SCAN+rVV10", "before_relaxation": {"source": "a measured one from the Crystallography Open Database", "space_group": "P-1", "cell": {"a": 7.202, "b": 9.469, "c": 11.699, "alpha": 66.53, "beta": 80.57, "gamma": 81.58}, "sites": [["N", "2i", 0.0479, 0.207, 0.1358], ["N", "2i", 0.2623, 0.0473, 0.3387], ["H", "2i", 0.0592, 0.829, 0.1939], ["H", "2i", 0.0876, 0.8972, 0.9361], ["H", "2i", 0.0935, 0.5983, 0.5022], ["H", "2i", 0.1253, 0.4801, 0.8273], ["H", "2i", 0.219, 0.2695, 0.4928], ["H", "2i", 0.2369, 0.7506, 0.2262], ["H", "2i", 0.246, 0.5021, 0.4934], ["H", "2i", 0.2493, 0.0327, 0.6631], ["H", "2i", 0.279, 0.8075, 0.6256], ["H", "2i", 0.2853, 0.8192, 0.4239], ["H", "2i", 0.3519, 0.7275, 0.9708], ["H", "2i", 0.3602, 0.4785, 0.6503], ["H", "2i", 0.3722, 0.5117, 0.9194], ["H", "2i", 0.4541, 0.5463, 0.3231], ["Cu", "2i", 0.2763, 0.0529, 0.1646], ["C", "2i", 0.0339, 0.3307, 0.1686], ["C", "2i", 0.0959, 0.8117, 0.9146], ["C", "2i", 0.1191, 0.5642, 0.8503], ["C", "2i", 0.2345, 0.1771, 0.4806], ["C", "2i", 0.2413, 0.178, 0.3617], ["C", "2i", 0.2509, 0.0364, 0.5823], ["C", "2i", 0.2542, 0.7108, 0.9358], ["C", "2i", 0.2669, 0.5834, 0.9045], ["C", "2i", 0.2694, 0.9032, 0.5594], ["C", "2i", 0.274, 0.9106, 0.4376], ["O", "2i", 0.1531, 0.8183, 0.2322], ["O", "2i", 0.1614, 0.5145, 0.5441], ["O", "2i", 0.2004, 0.2327, 0.7944], ["O", "2i", 0.2815, 0.0564, 0.9961], ["O", "2i", 0.465, 0.5177, 0.6194], ["O", "2i", 0.4724, 0.0528, 0.8092], ["O", "2i", 0.4754, 0.268, 0.8702], ["S", "2i", 0.2266, 0.3578, 0.2315], ["S", "2i", 0.3585, 0.1572, 0.8677]]}}, "measured": ["Measured at 277 K: a = 7.202 Å, b = 9.469 Å, c = 11.699 Å, α = 66.53°, β = 80.57° and γ = 81.58° (Thakur et al., New Journal of Chemistry, 2018; COD 7056925). The relaxed volume is 5.0% smaller. In the measured cell, the relaxed fractional coordinates put the farthest atom 0.83 Å from its measured place. One C atom's nearest C in the measured crystal lies at 1.36 Å, and in the relaxed one those two lie 1.39 Å apart. Either the calculation or the measurement may be at fault, since published coordinates are often much less sure than the cell."], "notes_on_the_results": {"notes": ["DFT reaches this structure both by itself and after a learned potential has taken the relaxation's first steps. No distortion of lower symmetry was looked for, except any that an order of spins or orbitals brings, so the crystal may be unstable against one.", "The lowest orders that were compared lie within 1 meV per magnetic atom of each other, so in this method the crystal would order only below about 10 K, if at all, unless other pairs of spins couple more strongly.", "The crystal's relaxation moved far from the starting structure.", "Its volume ends 5% smaller than in the measured structure from which it began. The calculation leaves out thermal and zero-point expansion.", "Through its 2 N and 3 O, Cu shares corners with 2 S. Through its 4 O, S2 shares corners with 2 Cu. That count leaves out C.", "The strongest bonds, judged by their lengths, form separate Cu₂C₂₀O₁₀N₄H₂₀S₄ and H₂O groups, and the shortest contact between those is H–O at 1.71 Å. That joins two of one kind of part, and not parts of different kinds. Between atoms other than H it is O–O at 2.70 Å.", "The band gap is indirect, from the zone-boundary point k = (0, 0.5, 0.5) to the zone-boundary point k = (0.5, 0.5, 0). The least direct gap lies at the zone-boundary point k = (0, 0.5, 0.5). Here k is in the reciprocal axes of the conventional cell."]}, "run_times": {"relaxation_and_ground_state": ["The learned potential PET-MAD, first guess at the structure, which DFT may not use (72 atoms): 71 s on 4 vCPUs (AMD EPYC).", "r²SCAN+rVV10 single point, 24 runs: from 8 s (72 atoms, 18 k-points, spin-polarised, light settings) to 66 s (144 atoms, 6 k-points, spin-polarised, light settings) on 16 vCPUs, summing to 9.6 min.", "r²SCAN+rVV10 relaxation, 4 runs (72 atoms, spin-polarised): from 29 s (12 k-points, 11 steps) to 3.9 min (60 k-points, 5 steps) on 16 vCPUs, summing to 7.4 min.", "r²SCAN+rVV10 single point with band energies, 2 runs (72 atoms, 60 k-points, spin-polarised): 1.7 min (bands at 78 k-points) and 3.8 min (bands at 29 k-points) on 16 vCPUs.", "Together these used 6.1 vCPU-hours."]}}